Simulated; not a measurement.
{"formula": "YCuMgTe3", "space_group": "P2_1/m", "property": "electric field gradients and quadrupole couplings", "method": {"name": "r²SCAN+rVV10", "program": "dft", "known_error": "In our tests on 74 crystals, 83 quadrupole couplings of various elements lay typically 10% from the measured ones, and within 25% four times in five, though small ones can be far off."}, "notes": ["The gradients are for atoms at rest. Vzz is the tensor's principal value of largest size. A coupling is the size of eQVzz/h, for the isotope's tabulated quadrupole moment Q (Stone, IAEA, INDC(NDS)-0833, 2021). A site's number counts its element's sites in the structure's order.", "Spin–orbit coupling is left out, which can move the gradients at and beside Te. In our tests it moved some heavy elements' by next to nothing, and Bi's in Bi₂Se₃ by over half.", "The remaining notes are on the crystal's structure and ground state.", "r²SCAN+rVV10 puts Cu's and Ag's filled d levels too high, so such a compound's gap is typically 0.6 to 1.1 eV too narrow, and can close."], "caution": "Some of these results are doubtful; see the notes after them.", "structure": {"cell": {"a": 8.207, "b": 4.079, "c": 9.642, "beta": 100.1}, "sites": [["Y", "2e", 0.1862, 0.25, 0.2743], ["Cu", "2e", 0.063, 0.25, 0.5702], ["Mg", "2e", 0.6619, 0.25, 0.1592], ["Te", "2e", 0.0822, 0.25, 0.8454], ["Te", "2e", 0.5947, 0.25, 0.8518], ["Te", "2e", 0.7399, 0.25, 0.4745]], "relaxed_in": "r²SCAN+rVV10", "starting_structure": "a calculated one from the Alexandria database"}, "values": {"sites": {"Y": {"Vzz_1e21_V_per_m2": -4.29, "asymmetry": 0.68}, "Cu": {"Vzz_1e21_V_per_m2": -1.08, "asymmetry": 0.94, "Vzz_axis": "towards a neighbouring Te", "isotope": "63Cu", "quadrupole_coupling_size_MHz": 5.73, "highest_NQR_line_MHz": 3.26}, "Mg": {"Vzz_1e21_V_per_m2": -0.071, "asymmetry": 0.71, "isotope": "25Mg", "quadrupole_coupling_size_MHz": 0.344, "highest_NQR_line_MHz": 0.095}, "Te1": {"Vzz_1e21_V_per_m2": 7.78, "asymmetry": 0.2}, "Te2": {"Vzz_1e21_V_per_m2": -3.62, "asymmetry": 0.4}, "Te3": {"Vzz_1e21_V_per_m2": 18.1, "asymmetry": 0.9}}}, "ground_state": {"method": "r²SCAN+rVV10", "program": "dft", "energy_above_hull_meV_per_atom": 28, "magnetic_order": "none"}, "notes_on_the_results": {"notes": ["By Löwdin's projections, Cu's d orbitals hold 9.81 electrons, and dxy + dx²−y² − (dxz + dyz)/2 − dz² is −0.01, with z along the axis of Vzz. These counts move charge from anions to cations, so they compare only between sites with like neighbours, and to about 0.03 electron. A positive imbalance makes Vzz more positive, but uneven p orbitals, which aren't counted, often outweigh it.", "Where the asymmetry is near 1, Vzz's sign and axis say little."]}, "run_times": {"this_property": ["r²SCAN+rVV10 single point with electric field gradients (12 atoms, 120 k-points): 13 s on 16 vCPUs (AMD EPYC).", "r²SCAN+rVV10 single point (12 atoms, 120 k-points): 17 s on 16 vCPUs (AMD EPYC).", "Together these used 8.0 vCPU-minutes."]}}